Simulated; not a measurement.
{"formula": "Ca3HfZr2N6", "space_group": "C2/m", "property": "point defect", "of": {"defect": "Nb on Hf's site"}, "method": {"name": "DD-RSH-CAM supercell at one k-point, with the atoms held where r²SCAN left them after a search in PBEsol, and corrected for its size", "program": "VASP 6.6.1, with our DFT code for the band gap and the permittivities, and pydefect 0.10.1 for the correction", "known_error": "Seventeen donors' levels were 0.19 eV from measured ones on average, but the six deeper than 0.1 eV were 0.4 off and the worst 1.7."}, "notes": ["Charges from +1 to −1 were calculated, in a supercell of 72 atoms whose images lie 9.9 Å apart. There, at one mean-value k-point, away from Γ, VASP relaxed ten defect structures with PBEsol, and then, with r²SCAN, the best at each charge that the defect held. A relaxation stops, often at its first step in the second functional, once it is predicted to gain under 4 meV more in the first or 8 meV in the second, and that gain is counted. One that runs out of steps may have up to 50 meV left. The size correction (after Kumagai and Oba) uses a static permittivity of 29 to 93 by axis.", "Only the nearest neighbours are listed, so longer bonds may be left out.", "A shallow level's depth isn't the hybrid's own, since the model takes its mass and permittivity from the study in r²SCAN."], "caution": "Some of these results are doubtful; see the notes after them.", "structure": {"cell": {"a": 14.691, "b": 3.3, "c": 6.767, "beta": 105.31}, "sites": [["Ca", "2a", 0, 0, 0], ["Ca", "4i", 0.3335, 0, 0.6664], ["Hf", "2c", 0, 0, 0.5], ["Zr", "4i", 0.3337, 0, 0.1672], ["N", "4i", 0.1578, 0, 0.6016], ["N", "4i", 0.1744, 0, 0.0638], ["N", "4i", 0.4927, 0, 0.2718]], "relaxed_in": "r²SCAN", "starting_structure": "a calculated one from the Alexandria database"}, "values": {"host_band_gap_eV": 1.54, "stable_charges": [1, 0], "transition_levels": [{"charges": "+1/0", "above_valence_band_eV": 1.54, "below_conduction_band_eV": 0.0, "kind": "shallow donor"}]}, "ground_state": {"method": "r²SCAN", "program": "our DFT code", "energy_above_hull_meV_per_atom": 1, "magnetic_order": "none"}, "notes_on_the_results": {"notes": ["VASP then ran DD-RSH-CAM on two of the defect's structures and on the perfect cell, with the atoms held. Those are the states that were stable in r²SCAN or might become so, with any other spin that lay lowest in PBEsol but that neither of the two could hold, and the hybrid hasn't tested any other charge. The valence-band top is the perfect cell's highest level, moved by r²SCAN's step from its k-point to the true top, and the gap of 1.5 eV is DD-RSH-CAM's by our DFT code. These values leave out spin–orbit coupling, which narrows the ground state's gap by 0.02 eV. DD-RSH-CAM's share of exact exchange falls from 100% at short range to 12% at long range, which is the inverse of the crystal's electronic permittivity, and is half way between at 0.3 Å. Where a band edge is made of d levels whose shell isn't full, DD-RSH-CAM's gap can be far too wide: by 1 to 3 eV in the monoxides from MnO to NiO (Liu et al., 2020, J. Phys.: Condens. Matter 32, 015502). In our tests it is 0.7 eV too wide in TiO₂, whose shell is empty, and in LiCoO₂, whose cobalt has no moment, it is 6.5 eV where HSE06 gives 4.2.", "As the Fermi level rises through the gap, the defect's charge goes from +1 to 0. (+1/0) is shallow: no deeper state of its electron was found, and a hydrogen-like model with a calculated band mass of 0.31 free-electron masses binds it by under 0.01 eV. No negative state was found to be stable in the gap.", "Counting from the valence-band top, the study from r²SCAN's energies, in HSE06's gap of 1.4 eV, has (+1/0) shallow, under 0.01 eV from the conduction-band bottom by a hydrogen-like model.", "At a charge of +1, it has 6 N at 2.13 to 2.24 Å, where Hf had 6 N at 2.24 Å.", "Where Nb has a partly filled d or f shell, its levels are less sure, since its structures and spins come from semilocal functionals, and a hybrid too can misplace such a shell. At a charge of −1 the extra electrons spread widely from each of the search's usual starting structures that settled in PBEsol, whose conduction band lies too low. So four distorted starting structures were relaxed again at a k-point where that band lies 0.48 eV higher. None gave a settled structure with those electrons localised in the gap. A DX centre isn't ruled out.", "The remaining notes are on the crystal's structure and ground state.", "At its size, the gap in r²SCAN is typically 20 to 40% too narrow, by our tests, and can be under half the real one."]}, "run_times": {"this_property": ["Our DFT code, r²SCAN DFPT permittivity and Born charges with their ground state (12 atoms, 160 k-points, further k-points of its own for the field's response): 66 s on 16 vCPUs (AMD EPYC).", "Our DFT code, RPA@r²SCAN dielectric matrix at one q-point with its ground state (12 atoms, 6 k-points, 660 empty bands, 150 eV screening cutoff): 10 s on 16 vCPUs (Intel Xeon).", "Our DFT code, DD-RSH-CAM single point (12 atoms, 96 k-points): 67 min on 16 vCPUs (Intel Xeon).", "Our DFT code, DD-RSH-CAM's screened stand-in single point with band energies (12 atoms, 96 k-points, bands at 2 k-points): 70 min on 16 vCPUs (Intel Xeon).", "Our DFT code, r²SCAN single point (12 atoms, 64 k-points): 11 s on 4 vCPUs (AMD EPYC).", "Our DFT code, HSE06 single point with band energies (12 atoms, 96 k-points, bands at 2 k-points): 52 min on 16 vCPUs (AMD EPYC).", "Our DFT code, r²SCAN single point with band energies (12 atoms, 135 k-points, bands at 4 k-points): 20 s on 4 vCPUs (Intel Xeon).", "Our DFT code, r²SCAN DFPT Γ-point phonons, permittivity and Born charges with their ground state (12 atoms, 160 k-points, further k-points of its own for the field's response): 89 s on 16 vCPUs (AMD EPYC).", "pydefect, finite-size charge corrections, 10 runs: 2 to 4 s each on 4 vCPUs, summing to 24 s.", "Its runs, timed or not, include those on the perfect crystal, and the semilocal search for the defect's structures."]}}